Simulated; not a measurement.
{"formula": "KNaRhF6", "space_group": "P312", "property": "relaxed structure and formation energy", "method": {"name": "r²SCAN", "program": "dft", "known_error": "On oxides and halides in our tests, it missed measured formation enthalpies by 0.07 eV per atom and volumes by 1% on average. Its competing phases and elements may have used any of our builds. Put on one zero, their energies agreed within 0.13 meV per atom in nine of ten, but about one magnetic run in fifty ended in another state."}, "notes": ["A learned potential took the relaxation's first steps, and DFT finished it. No distortion of lower symmetry was looked for, except any that an order of spins or orbitals brings, so the crystal may be unstable against one.", "The hull is built from a list of measured and predicted phases of these elements, in the same method. Most of those were relaxed by a learned potential and then loosely by DFT, which in a few left the potential's cell as it was.", "In our tests the cohesive energies of 22 transition metals missed by 0.4 eV per atom on average, and a compound carries its elements' errors in proportion.", "The formation energy is relative to bcc K, bcc Na, fcc Rh and F₂ molecules.", "Our list of phases has no other structure of this formula, so none was compared.", "Its gap is called direct or indirect in the zone of the magnetic cell, which is twice as large as the crystal's primitive cell and folds its bands.", "The calculation leaves out spin–orbit coupling, which is strong on Rh, and can change or remove the moments, and with them the order and any gap.", "r²SCAN can choose the wrong magnetic order, or give one to a crystal that really has none."], "caution": "Some of these results are doubtful; see the notes after them.", "structure": {"cell": {"a": 5.635, "c": 5.483}, "sites": [["K", "1a", 0, 0, 0], ["Na", "1d", "1/3", "2/3", 0.5], ["Rh", "1f", "2/3", "1/3", 0.5], ["F", "6l", 0.3892, 0.0492, 0.6984]], "relaxed_in": "r²SCAN", "before_relaxation": {"source": "a calculated one from the Alexandria database", "space_group": "P312", "cell": {"a": 5.76, "c": 5.473}, "sites": [["K", "1a", 0, 0, 0], ["Na", "1d", "1/3", "2/3", 0.5], ["Rh", "1f", "2/3", "1/3", 0.5], ["F", "6l", 0.3909, 0.0486, 0.7013]]}}, "values": {"formation_energy_eV_per_atom": -2.397, "energy_above_hull_meV_per_atom": 21, "cohesive_energy_eV_per_atom": 3.8, "band_gap_eV": 0.56, "gap_is_direct": true, "least_direct_gap_eV": 0.56, "density_g_per_cm3": 3.07, "volume_Å3_per_atom": 16.75, "magnetic_order": "antiferromagnetic", "kind_of_order_is_decided_in_this_method": false, "net_moment_μB_per_formula_unit": 0.0, "dimensions_of_bonding": 3, "is_polar": false, "nearest_neighbours_Å": {"Rh–F": 1.92, "Na–F": 2.29, "K–F": 2.65}, "neighbours": {"K": "6 F at 2.65 Å [KF₆ octahedron, angles 85 to 102°]", "Na": "6 F at 2.29 Å [NaF₆ octahedron, angles 71 to 99°]", "Rh": "6 F at 1.92 Å [RhF₆ octahedron]", "F": "1 Rh at 1.92 Å, 1 Na at 2.29 Å and 1 K at 2.65 Å"}, "shortest_distances_of_other_pairs_Å": {"Na–Rh": 3.25}, "lowest_mixture_of_other_formulas": [{"formula": "K2RhF6", "space_group": "P-3m1", "share_of_atoms": 0.5, "formation_energy_eV_per_atom": -2.457, "structure_is_from": "the Materials Project"}, {"formula": "Na2RhF6", "space_group": "P4_2/mnm", "share_of_atoms": 0.5, "formation_energy_eV_per_atom": -2.378, "structure_is_by_analogy": true}], "energy_above_that_mixture_meV_per_atom": 21}, "notes_on_the_results": {"notes": ["The lowest orders that were compared lie within 1 meV per magnetic atom of each other, so in this method the crystal would order only below about 10 K, if at all, unless other pairs of spins couple more strongly.", "Through its 6 F, Na shares edges with 3 Rh. Through its 6 F, Rh shares edges with 3 Na. That count leaves out K.", "The magnetic order is undecided, since the lowest states are too close to rank with confidence.", "The gap depends on the order: in r²SCAN and on the same k-points, another state, with a net moment of 1.0 μB per formula unit, has a gap that is 0.11 eV narrower.", "Without a U, the gap in r²SCAN of a compound with moments on an open d shell can be several times too narrow."]}, "run_times": {"relaxation_and_ground_state": ["The learned potential PET-MAD, first guess at the structure, which DFT may not use (9 atoms): 19 s on 4 vCPUs (Intel Xeon).", "r²SCAN single point, 7 runs: from 10 s (9 atoms, 150 k-points, light settings) to 44 s (9 atoms, 384 k-points, spin-polarised) on 4 vCPUs (Intel Xeon), summing to 2.7 min.", "r²SCAN single point, 3 runs (18 atoms, spin-polarised): from 7 s (96 k-points, light settings) to 56 s (192 k-points) on 16 vCPUs, summing to 72 s.", "r²SCAN relaxation (9 atoms, 150 k-points, spin-polarised, 7 steps): 9 s on 16 vCPUs (AMD EPYC).", "r²SCAN single point with band energies, 2 runs (18 atoms, 192 k-points, spin-polarised): 17 s (bands at 12 k-points) and 29 s (bands at 110 k-points) on 16 vCPUs (AMD EPYC).", "Together these used 46 vCPU-minutes."]}}